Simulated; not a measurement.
{"formula": "Ca2Pd5Sn", "space_group": "I4mm", "property": "band gap", "method": {"name": "HSE06, without phonons or spin–orbit coupling, but for the values that name the coupling", "program": "dft", "known_error": "In our tests HSE06 closed several narrow gaps, of up to 0.3 eV, and an optical one of 0.75 eV. A zero can also be false where the real crystal has a lower symmetry."}, "values": {"band_gap_eV": 0.0, "band_gap_with_spin_orbit_eV": 0.0}, "structure": {"cell": {"a": 6.352, "c": 7.152}, "sites": [["Ca", "4b", 0, 0.5, 0], ["Pd", "2a", 0, 0, 0.0284], ["Pd", "8c", 0.2236, 0.2236, 0.7447], ["Sn", "2a", 0, 0, 0.4278]], "relaxed_in": "r²SCAN", "starting_structure": "a calculated one from the Alexandria database"}, "ground_state": {"method": "r²SCAN", "program": "dft", "energy_above_hull_meV_per_atom": 71, "band_gap_eV": 0.0, "band_gap_with_spin_orbit_eV": 0.0, "magnetic_order": "none"}, "notes_on_the_results": {"notes": ["The valence and conduction bands overlap, by at least 0.33 eV.", "When HSE06 is made self-consistent with spin–orbit coupling, any gap is still under 0.05 eV."]}, "run_times": {"this_property": ["HSE06 single point with band energies (8 atoms, 5×5×5 k-mesh, bands at 12 k-points): 42 s on 16 vCPUs (AMD EPYC).", "HSE06+SOC single point with band energies (8 atoms, 5×5×5 k-mesh, bands at 3 k-points): 3.7 min on 32 vCPUs (AMD EPYC).", "Together these used 2.2 vCPU-hours."]}}